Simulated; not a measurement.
{"formula": "Y2CoAuC", "space_group": "P4/mmm", "property": "orbital make-up of the electronic states", "method": {"name": "r²SCAN, with Löwdin's projections of the states", "program": "our DFT code", "known_error": "In our tests on 61 crystals, our DFT code and VASP agreed within 0.05 eV on a centre and 1 point on a share nine times in ten, but another choice of orbitals often changes a share by 10 to 60% of itself, and typically moves a centre by 0.1 eV, or by 0.3 for an early metal's d and 0.7 for a metal's p."}, "notes": ["Our DFT code projects the states on free atoms' orbitals, made orthogonal by Löwdin's method, and our own script averages over energy, so counts and shares are approximate.", "A shell's centre is the mean energy of the middle 80% of its filled states, over all its element's atoms, and its marks are the means around their 10% and 90% points. Its count includes its share of the bonds, so a formally empty shell has one too.", "Energies are from the Fermi level, and states are counted down to −12 eV, or −17 for Y 4d and C 2p. A shell may have gaps between its marks, so its centre is a mean and needn't be a level. Weight in a distant band can pull a mark far out, and the centre too.", "Densities of states are of both spins, and are converged to about 5%, except beside narrow peaks and in dips. Those at the Fermi level are averaged over about 0.1 eV, so beside a steep edge they take in its tail.", "The rest of the states lies in shells that aren't named, such as most elements' outer s, or in no orbital, as between the atoms. Most metals' empty p shells aren't projected on, so their neighbours' counts and shares take in part of that weight.", "The d shell of Y is wide enough to take in part of the neighbours' states, so its weight in the filled states and at the Fermi level can be too high.", "These states are calculated without spin–orbit coupling, which would split Au 5d.", "The remaining notes are on the crystal's structure and ground state.", "r²SCAN can give a metal moments that are too large, or that the real one lacks, and can choose the wrong order."], "values": {"filled_shells": {"Y 4d": {"electrons_per_atom": 2.1, "centre_eV": -2.73, "lower_mark_eV": -6.7, "upper_mark_eV": -0.5}, "Co 3d": {"electrons_per_atom": 7.7, "centre_eV": -2.37, "lower_mark_eV": -4.6, "upper_mark_eV": -1.0}, "Au 5d": {"electrons_per_atom": 9.6, "centre_eV": -5.03, "lower_mark_eV": -5.4, "upper_mark_eV": -4.4}, "C 2p": {"electrons_per_atom": 3.5, "centre_eV": -3.45, "lower_mark_eV": -5.5, "upper_mark_eV": -1.5}}, "states_at_the_fermi_level_per_eV_per_atom": 0.41, "mean_states_per_eV_per_atom_in_ranges_from_the_fermi_level": {"−1.5 to 0 eV": 0.61, "−0.3 to 0 eV": 0.42, "0 to 0.3 eV": 0.41, "0 to 1.5 eV": 0.72}, "shares_at_the_fermi_level_percent": {"Y 4d": 44, "Co 3d": 26, "C 2p": 5, "Au 5d": 3, "the rest": 22}, "states_at_the_fermi_level_per_eV_per_atom_of_its_element": {"Y 4d": 0.45, "Co 3d": 0.52, "Au 5d": 0.058, "C 2p": 0.096}}, "structure": {"cell": {"a": 5.004, "c": 3.631}, "sites": [["Y", "2e", 0, 0.5, 0.5], ["Co", "1a", 0, 0, 0], ["Au", "1c", 0.5, 0.5, 0], ["C", "1b", 0, 0, 0.5]], "relaxed_in": "r²SCAN", "starting_structure": "a calculated one from the Open Quantum Materials Database"}, "ground_state": {"method": "r²SCAN", "program": "our DFT code", "energy_above_hull_meV_per_atom": 0, "magnetic_order": "antiferromagnetic"}, "notes_on_the_results": {"notes": ["Within 1.5 eV of the Fermi level the density of states, per eV and atom and averaged over about 0.1 eV, is highest (1.37) at −1.35 eV. It stays above half of that from −1.48 to −1.23 eV. Within 1.5 eV of the Fermi level it is lowest (0.41) at the Fermi level."]}, "run_times": {"this_property": ["Our DFT code, r²SCAN single point with density of states (10 atoms, 245 k-points, 1,521-point k-mesh for the density of states, spin-polarised): 26 s on 16 vCPUs (AMD EPYC)."]}}